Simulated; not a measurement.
{"formula": "In2SiF6", "space_group": "Fmmm", "property": "Seebeck coefficient against doping and temperature", "of": {"carriers": "electrons"}, "method": {"name": "Boltzmann equation at a constant relaxation time, on HSE06's bands with spin–orbit coupling, as our own script fitted them to its levels and r²SCAN's", "program": "The DFT code and BoltzTraP2 26.3.1", "known_error": "In our only tests with gaps over 1 eV in r²SCAN, on three oxides and TiCoSb, whose gaps reach 2.2 eV, it fell short of all 14 measured coefficients, typically by a third."}, "notes": ["BoltzTraP2 interpolated the bands from 299 k-points that symmetry leaves distinct, and misses further points near the edges by about 1 meV.", "Each mass is that of one parabolic band with as many electrons and the same conductivity or Seebeck coefficient.", "The values without an axis are for grains of all orientations side by side.", "While one sign of carrier conducts, the coefficient depends on how the relaxation time changes with energy, and not on its length. The second set of values has scattering in proportion to the density of states, which in doped crystals missed measurements by more, nearly always falling short, and sometimes had the wrong sign.", "Doping only moves the Fermi level in the static crystal's bands, which is crude at 10²¹ per cm³. Phonon drag and polarons are left out, and whether the crystal can be so doped or so heated isn't calculated.", "The remaining notes are on the crystal's structure and ground state.", "The gap of a halide in r²SCAN+rVV10 is typically 25 to 35% too narrow, by our tests."], "caution": "Some of these results are doubtful; see the notes after them.", "structure": {"cell": {"a": 6.041, "b": 7.084, "c": 13.273}, "sites": [["In", "8i", 0, 0, 0.3417], ["Si", "4a", 0, 0, 0], ["F", "8g", 0.2837, 0, 0], ["F", "16m", 0, 0.1666, 0.0906]], "relaxed_in": "r²SCAN+rVV10", "starting_structure": "a guess, made by putting other elements into another crystal's structure, and relaxing or resizing it with learned potentials"}, "values": {"net_doping_per_cm3": [1e+18, 1e+19, 1e+20, 1e+21], "seebeck_coefficient_microvolt_per_K": {"300 K": [-516, -320, -142, -37], "600 K": [-612, -414, -224, -78], "900 K": [-671, -473, -279, -119]}, "seebeck_coefficient_with_scattering_by_density_of_states_microvolt_per_K": {"300 K": [-462, -268, -100, -22], "600 K": [-555, -358, -172, -40], "900 K": [-609, -411, -220, -63]}, "seebeck_coefficient_by_axis_microvolt_per_K": {"a": {"300 K": [-517, -321, -144, -37], "600 K": [-615, -417, -227, -75], "900 K": [-670, -472, -278, -110]}, "b": {"300 K": [-516, -320, -142, -36], "600 K": [-612, -414, -224, -82], "900 K": [-674, -477, -284, -132]}, "c": {"300 K": [-509, -312, -133, -39], "600 K": [-597, -399, -209, -94], "900 K": [-665, -467, -276, -145]}}, "conductivity_over_relaxation_time_1e18_per_ohm_m_s": {"300 K": [0.029, 0.28, 2.8, 25], "600 K": [0.027, 0.27, 2.7, 24], "900 K": [0.026, 0.26, 2.6, 24]}, "conductivity_over_relaxation_time_by_axis_1e18_per_ohm_m_s": {"a": {"300 K": [0.054, 0.54, 5.4, 51], "600 K": [0.053, 0.53, 5.3, 49], "900 K": [0.052, 0.52, 5.1, 47]}, "b": {"300 K": [0.019, 0.19, 1.8, 16], "600 K": [0.018, 0.18, 1.8, 16], "900 K": [0.017, 0.17, 1.7, 16]}, "c": {"300 K": [0.013, 0.12, 1.2, 7.5], "600 K": [0.011, 0.11, 1.0, 8.1], "900 K": [0.01, 0.099, 0.97, 8.8]}}, "fermi_level_above_the_conduction_band_bottom_eV": {"300 K": [-0.09, -0.03, 0.06, 0.27], "600 K": [-0.24, -0.12, 0.02, 0.26], "900 K": [-0.41, -0.23, -0.04, 0.24]}, "conductivity_mass_in_electron_masses": {"300 K": [0.99, 0.99, 1.0, 1.1], "600 K": [1.0, 1.0, 1.0, 1.2], "900 K": [1.1, 1.1, 1.1, 1.2]}, "seebeck_mass_in_electron_masses": {"300 K": [1.2, 1.2, 1.2, 1.2], "600 K": [1.3, 1.3, 1.3, 1.4], "900 K": [1.3, 1.3, 1.3, 1.5]}, "highest_power_factor_over_relaxation_time_1e10_W_per_m_K2_s": {"300 K": 5.7, "600 K": 17, "900 K": 34}, "doping_at_that_power_factor_per_cm3": {"300 K": 1e+20, "600 K": 4e+20, "900 K": 1e+21}, "seebeck_coefficient_at_that_power_factor_microvolt_per_K": {"300 K": -119, "600 K": -130, "900 K": -119}, "gap_of_these_bands_eV": 3.01}, "ground_state": {"method": "r²SCAN+rVV10", "program": "dft", "energy_above_hull_meV_per_atom": 0, "magnetic_order": "none"}, "notes_on_the_results": {"notes": ["The bands are r²SCAN's, corrected by a fit to HSE06's own levels at 52 k-points. Near the edges the fit misses a point that is left out of it by about 1 meV, on average.", "The bands have a gap of 3.01 eV, against a gap of 2.55 eV in r²SCAN with spin–orbit coupling.", "Within 0.3 eV of their bottom, the conduction bands have minima at the zone-boundary point k = (0, 1, 1) (one valley). Here k is in the reciprocal axes of the conventional cell. Valleys with a barrier of under 15 meV between them count as one.", "The highest power factor is sought among the dopings of 10¹⁷ to 10²¹ per cm³ that give the coefficient the carriers' own sign, and leave the Fermi level within 0.5 eV of the gap. At 900 K it is still rising at one of those limits.", "The remaining notes are on the crystal's structure and ground state.", "The crystal's relaxation began in space group C2/m with 9 atoms in the primitive cell, and ended within 0.03 Å of the higher symmetry of space group Fmmm."]}, "run_times": {"this_property": ["r²SCAN single point, 2 runs (9 atoms): 6 s (72 k-points) and 7 s (300 k-points) on 4 vCPUs (AMD EPYC).", "r²SCAN single point with band energies, 3 runs (9 atoms, 72 k-points): from 10 s (bands at 48 k-points) to 15 s (bands at 135 k-points) on 4 vCPUs (AMD EPYC), summing to 37 s.", "r²SCAN+SOC single point with band energies, 4 runs (9 atoms, 72 k-points): from 8 s (bands at 15 k-points) to 20 s (bands at 191 k-points) on 16 vCPUs (AMD EPYC), summing to 55 s.", "Gaussian-process model of a hybrid's correction to the bands, 3 runs: 1 s each on 4 vCPUs (AMD EPYC), summing to 3 s.", "HSE06+SOC single point with band energies, 2 runs (9 atoms, 45 k-points, light settings): 35 s (bands at 16 k-points) and 63 s (bands at 21 k-points) on 16 vCPUs.", "BoltzTraP2, band interpolation and Boltzmann transport (9 atoms, 3 bands, 299 irreducible k-points): 6 s on 4 vCPUs (AMD EPYC).", "BoltzTraP2, band interpolation and search for valleys (9 atoms, 3 bands, 299 irreducible k-points): 3 s on 4 vCPUs (AMD EPYC).", "Together these used 45 vCPU-minutes."]}}